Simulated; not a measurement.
{"formula": "Rb2TeSe4", "space_group": "C2/m", "property": "Bader charges", "method": {"name": "r²SCAN+rVV10, with Bader's analysis of the density", "program": "our DFT code", "known_error": "In our tests on over 100 crystals, our DFT code's and VASP's mean charges of an element differed by 0.01 e in the median, and by about 0.3 e at most, in perchlorates, where our DFT code's match a calculation with all the electrons."}, "notes": ["A Bader charge is not an oxidation state: in a salt it's usually smaller, and in an alloy it also counts how the atoms share the space.", "Our own script averages the atoms' charges, and gives any maximum of the density on a bond between two like atoms of a non-metal or metalloid to those atoms.", "The values leave out spin–orbit coupling.", "The remaining notes are on the crystal's structure and ground state.", "Without spin–orbit coupling, a narrow gap in r²SCAN+rVV10 of a compound of Sb, Te, Hg or Tl can be too wide as well as too narrow."], "values": {"mean_charges_e": {"Rb": 0.8, "Te": 0.33, "Se": -0.48}, "mean_basin_volumes_Å3": {"Rb": 27.5, "Te": 34.5, "Se": 33.4}}, "structure": {"cell": {"a": 10.995, "b": 8.561, "c": 5.283, "beta": 116.24}, "sites": [["Rb", "4i", 0.3235, 0, 0.6662], ["Te", "2a", 0, 0, 0], ["Se", "8j", 0.0849, 0.2373, 0.7381]], "relaxed_in": "r²SCAN+rVV10", "starting_structure": "a calculated one from the Materials Project"}, "ground_state": {"method": "r²SCAN+rVV10", "program": "our DFT code", "energy_above_hull_meV_per_atom": 0, "magnetic_order": "none"}, "run_times": {"this_property": ["Our DFT code, r²SCAN+rVV10 single point with Bader charges (7 atoms, 180 k-points): 22 s on 4 vCPUs (AMD EPYC)."]}}